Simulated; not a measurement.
{"formula": "MoPt12Ga3", "space_group": "P4/mmm", "property": "Bader charges", "method": {"name": "r²SCAN, with Bader's analysis of the density", "program": "our DFT code", "known_error": "In our tests on over 100 crystals, our DFT code's and VASP's mean charges of an element differed by 0.01 e in the median, and by about 0.3 e at most, in perchlorates, where our DFT code's match a calculation with all the electrons."}, "notes": ["A Bader charge is not an oxidation state: in a salt it's usually smaller, and in an alloy it also counts how the atoms share the space.", "Our own script averages the atoms' charges, and gives any maximum of the density on a bond between two like atoms of a non-metal or metalloid to those atoms.", "Electrons between the atoms, as in an electride, count as an atom's unless the density has a maximum there.", "The values leave out spin–orbit coupling.", "The remaining notes are on the crystal's structure and ground state.", "r²SCAN can give a metal moments that are too large, or that the real one lacks, and can choose the wrong order."], "caution": "The crystal's structure or ground state is in some doubt; see the notes after the results.", "values": {"mean_charges_e": {"Mo": 1.31, "Pt": -0.35, "Ga": 0.97}, "mean_basin_volumes_Å3": {"Mo": 12.0, "Pt": 16.4, "Ga": 10.5}}, "structure": {"cell": {"a": 3.921, "c": 15.661}, "sites": [["Mo", "1a", 0, 0, 0], ["Pt", "1c", 0.5, 0.5, 0], ["Pt", "1d", 0.5, 0.5, 0.5], ["Pt", "2h", 0.5, 0.5, 0.2486], ["Pt", "4i", 0, 0.5, 0.1229], ["Pt", "4i", 0, 0.5, 0.3755], ["Ga", "1b", 0, 0, 0.5], ["Ga", "2g", 0, 0, 0.2584]], "relaxed_in": "r²SCAN", "starting_structure": "a calculated one from the Alexandria database"}, "ground_state": {"method": "r²SCAN", "program": "our DFT code", "energy_above_hull_meV_per_atom": 17, "magnetic_order": "ferromagnetic", "kind_of_order_is_decided_in_this_method": false}, "notes_on_the_results": {"notes": ["The remaining notes are on the crystal's structure and ground state.", "The magnetic order is undecided, since the lowest states are too close to rank with confidence."]}, "run_times": {"this_property": ["Our DFT code, r²SCAN single point with Bader charges (16 atoms, 1,152 k-points, spin-polarised): 2.2 min on 16 vCPUs (Intel Xeon)."]}}